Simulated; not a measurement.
{"material": "amorphous Fe₈₈B₁₂", "nominal_atomic_percent": {"B": 12.0, "Fe": 88.0}, "how_its_cells_were_made": "The learned potential PET-OMat-S 1.0 cooled 4 melts of about 100 atoms (starting temperature 2600 to 2700 K) at 70 to 75 K/ps, with its pressure corrected to DFT's, to 45% of their starting temperature, and then to 300 K in a few ps. VASP, in r²SCAN at one k-point, with collinear spin from a ferromagnetic start, then relaxed each glass's atoms and volume at 0 K. So fast a quench leaves more disorder than a real glass has, and the composition may really crystallise or unmix.", "cell": "Number 2 of 4. One cell's values scatter about the glass's.", "atoms_in_the_cell": {"B": 12, "Fe": 88}, "structure": {"method": "A learned potential's quench, relaxed in r²SCAN by VASP.", "cubic_cell_side_angstrom": 10.413, "positions_angstrom": {"B": [[6.52, 6.78, 3.72], [10.23, 8.17, 2.51], [0.71, 9.23, 1.43], [3.22, 4.22, 6.3], [5.7, 4.09, 1.85], [5.35, 9.97, 8.63], [1.52, 3.14, 8.7], [9.26, 0.94, 3.99], [1.4, 9.62, 6.72], [3.76, 7.52, 7.47], [7.38, 0.32, 1.24], [6.24, 1.28, 4.97]], "Fe": [[6.65, 8.71, 2.52], [5.13, 5.19, 4.02], [8.98, 9.21, 3.99], [6.72, 8.94, 5.21], [9.28, 3.9, 1.61], [10.29, 6.69, 8.28], [3.41, 6.22, 5.62], [8.6, 0.6, 9.95], [4.84, 2.77, 0.27], [8.01, 2.69, 3.92], [4.6, 0.07, 4.08], [4.48, 7.77, 9.62], [3.19, 9.4, 8.12], [2.62, 6.37, 0.89], [8.23, 3.15, 9.61], [0.47, 5.03, 10.26], [1.23, 1.01, 8.04], [1.3, 4.85, 5.07], [4.26, 1.32, 8.23], [2.07, 9.18, 4.65], [1.12, 1.89, 1.75], [0.23, 7.59, 0.25], [1.68, 5.03, 7.57], [5.52, 2.66, 3.44], [0.2, 2.58, 3.89], [6.77, 7.25, 0.2], [8.32, 7.0, 4.59], [2.72, 10.34, 2.03], [2.28, 8.98, 10.39], [6.98, 4.83, 0.47], [4.61, 7.79, 3.82], [3.45, 2.15, 2.06], [7.09, 2.48, 1.37], [9.83, 5.81, 6.16], [2.76, 6.14, 3.36], [9.17, 1.54, 7.75], [5.4, 0.56, 1.7], [8.38, 6.84, 2.03], [8.66, 8.36, 9.37], [0.48, 10.29, 3.13], [6.49, 9.47, 10.28], [1.47, 4.14, 2.31], [0.49, 7.25, 4.38], [10.13, 3.94, 8.11], [2.92, 0.51, 6.21], [6.35, 6.05, 8.51], [5.45, 6.37, 1.95], [8.67, 5.82, 9.69], [7.96, 4.59, 7.51], [3.8, 4.46, 2.0], [5.53, 0.18, 6.61], [3.48, 3.39, 8.21], [0.3, 6.12, 2.18], [7.57, 9.92, 7.83], [6.91, 2.32, 6.82], [1.61, 2.76, 6.35], [9.38, 3.16, 5.9], [5.79, 8.27, 7.66], [0.08, 2.55, 10.12], [7.46, 4.79, 5.24], [2.22, 6.93, 9.03], [1.96, 8.09, 2.44], [2.55, 3.96, 10.4], [4.09, 8.72, 5.9], [9.72, 8.81, 6.35], [2.36, 1.39, 4.09], [1.65, 7.52, 6.68], [7.3, 4.81, 2.89], [8.04, 7.25, 7.12], [5.37, 4.38, 6.36], [9.18, 1.32, 1.91], [8.86, 9.25, 1.33], [4.67, 5.3, 10.22], [8.15, 0.59, 5.68], [4.2, 10.4, 10.26], [0.39, 0.14, 0.04], [0.3, 0.65, 5.59], [5.9, 3.62, 8.68], [6.41, 1.28, 9.38], [5.86, 6.71, 5.86], [9.57, 4.86, 3.89], [2.45, 1.57, 10.05], [4.02, 5.64, 7.89], [0.55, 9.04, 8.53], [4.34, 8.56, 1.51], [3.19, 3.69, 4.25], [4.43, 2.28, 5.8], [7.24, 0.49, 3.32]]}}, "density": {"method": "The volume that VASP's r²SCAN gave after the learned potential's quench.", "known_error": "Against 31 measured amorphous metals it was 3% high on average, and its root-mean-square error in a change was 9%.", "g_per_cm3": 7.42}}